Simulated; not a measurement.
{"material": "Zn₀.₁₂₅Mg₀.₈₇₅S₀.₅Se₀.₅/GaAs on GaAs(110)", "family": "junctions between semiconductors of different families", "design": {"substrate": "GaAs", "face": "110", "first": "Zn0.125Mg0.875S0.5Se0.5", "second": "GaAs"}, "junction": "Zn₀.₁₂₅Mg₀.₈₇₅S₀.₅Se₀.₅/GaAs on GaAs(110)", "substrate": "GaAs", "face": "110", "method": "VASP. Each layer is strained to the substrate's lattice and relaxed in r²SCAN+rVV10. Its band edges are HSE06's, plus the shift that spin–orbit coupling gives the valence edge in r²SCAN. A superlattice of the two, relaxed in r²SCAN, lines them up. An alloy's conduction edge is the centre of its lowest unfolded valley. Its valence edge comes from the centre of its cell's three top levels, split again by the standard three-band formula, with its parents' calculated splitting under this strain and the cell's own strength of spin–orbit coupling.", "check_against_measurements": {"summary": "Against 14 measured junctions between families, the barrier for holes missed by 0.38 eV on average and by up to 0.75. Ten have germanium or its tin alloy as one side, six of them from one laboratory, and all ten steps came out too large in size. Only two join a III–V to a II–VI, and both came out about 0.2 eV too small. The other two, with silicon and copper chloride, came out 0.6 eV too small, and silicon-rich layers were left out of these rules after that was seen. Ten were measured on (001), where the offset depends on the interface's make-up, and all were calculated on (110). Barriers for electrons missed by 0.34 on average, their changes were no better than predicting none, and the gaps weren't scored.", "properties": {"barrier for holes": {"bar": "missed, with values 0.38 eV off on average against a bar of 0.34, though its error in a change is 0.17 where predicting no change has 0.49", "least_change_taken_as_resolved": "0.65 eV"}}, "failed": {"barrier for electrons": "an error in a change of 0.34 eV, against a bar of 0.17 and 0.33 for predicting no change"}}, "limits": "The atoms are at rest and the interfaces abrupt. Each layer is taken as coherent and uniform, whether or not it could be grown so. This method's gaps are mostly too small, by up to about 0.3 eV in cubic III–V compounds, 0.5 in cubic II–VI ones and 0.9 in ZnO, so it can close a narrow gap that is really open. Real interfaces between families mix and dope each other, which is left out. Against the centre of the top levels in cells of 256 atoms, in r²SCAN without spin–orbit coupling, an alloy's valence edge was mostly within 0.04 eV, but up to 0.12 too low in alloys of very unlike anions, whose highest, partly localised level lay up to 0.18 above it. The small cell also mixes the valleys, so the conduction edge can lie 0.3 eV above the cell's lowest level, and is then uncertain by about 0.1.", "definition": "A barrier is the step in energy that a carrier meets in passing from the first layer into the second, as the mean of the superlattice's two interfaces. For electrons it is the second layer's conduction edge less the first's, and for holes the first layer's valence edge less the second's.", "barriers_eV": {"HSE06": {"electrons": -0.404, "holes": -1.901}, "HSE06 with spin–orbit coupling": {"electrons": -0.404, "holes": -1.947}}, "alignment_as_calculated": "of type I, with both carriers in the second layer, though its smaller barrier is near enough to zero for the method's error to change the type", "first_layer": {"material": "Zn0.125Mg0.875S0.5Se0.5", "cell": "one special quasirandom structure of 32 atoms", "unstrained_a_by_Vegards_law_A": 5.755, "mean_strain_in_plane_percent": -1.81, "strain_along_growth_axis_percent": 1.61, "mean_tensile_stress_in_plane_GPa": -1.7, "mean_bond_lengths_A": {"Mg–S": 2.439, "Mg–Se": 2.536, "Zn–S": 2.359, "Zn–Se": 2.457}, "band_gap_eV": {"HSE06": 3.718, "HSE06 with spin–orbit coupling": 3.655}, "HSE06_valleys_above_conduction_edge_eV": {"Γ": [0.0], "X": [0.54, 0.55, 0.47], "Δ": [0.73, 0.74, 0.67], "L": [1.73, 1.71, 1.52, 1.53]}, "splitting_of_top_two_valence_bands_from_its_parents_under_this_strain_eV": 0.106, "small_cells_own_highest_level_above_the_valence_edge_eV": 0.046, "structure_before_relaxing": {"cell_A": [[7.992, 0.0, 0.0], [0.0, 11.302, 0.0], [0.0, 0.0, 8.228]], "symbols": ["Zn", "S", "Mg", "Se", "Mg", "S", "Mg", "S", "Mg", "Se", "Mg", "Se", "Mg", "S", "Mg", "Se", "Mg", "Se", "Mg", "S", "Mg", "S", "Mg", "S", "Mg", "Se", "Mg", "Se", "Mg", "Se", "Zn", "S"], "positions_A": [[0.0, 0.0, 1.029], [0.0, 1.413, 3.086], [1.998, 2.826, 3.086], [1.998, 4.238, 1.029], [0.0, 0.0, 5.143], [0.0, 1.413, 7.2], [1.998, 2.826, 7.2], [1.998, 4.238, 5.143], [0.0, 5.651, 1.029], [0.0, 7.064, 3.086], [1.998, 8.476, 3.086], [1.998, 9.889, 1.029], [0.0, 5.651, 5.143], [0.0, 7.064, 7.2], [1.998, 8.476, 7.2], [1.998, 9.889, 5.143], [3.996, 0.0, 1.029], [3.996, 1.413, 3.086], [5.994, 2.826, 3.086], [5.994, 4.238, 1.029], [3.996, 0.0, 5.143], [3.996, 1.413, 7.2], [5.994, 2.826, 7.2], [5.994, 4.238, 5.143], [3.996, 5.651, 1.029], [3.996, 7.064, 3.086], [5.994, 8.476, 3.086], [5.994, 9.889, 1.029], [3.996, 5.651, 5.143], [3.996, 7.064, 7.2], [5.994, 8.476, 7.2], [5.994, 9.889, 5.143]]}, "structure_after_relaxing": {"cell_A": [[7.992, 0.0, 0.0], [0.0, 11.302, 0.0], [0.0, 0.0, 8.27]], "symbols": ["Zn", "S", "Mg", "Se", "Mg", "S", "Mg", "S", "Mg", "Se", "Mg", "Se", "Mg", "S", "Mg", "Se", "Mg", "Se", "Mg", "S", "Mg", "S", "Mg", "S", "Mg", "Se", "Mg", "Se", "Mg", "Se", "Zn", "S"], "positions_A": [[-0.038, 0.12, 1.004], [-0.061, 1.349, 3.043], [1.889, 2.8, 3.156], [1.971, 4.184, 1.009], [-0.06, 0.083, 5.173], [-0.023, 1.38, 7.273], [1.993, 2.745, 7.181], [1.956, 4.164, 5.192], [-0.069, 5.685, 0.961], [-0.019, 7.017, 3.118], [1.993, 8.531, 3.1], [1.92, 9.963, 1.009], [-0.004, 5.621, 5.233], [-0.063, 7.061, 7.209], [1.936, 8.451, 7.236], [2.001, 9.935, 5.195], [3.999, 0.09, 0.972], [4.014, 1.41, 3.145], [6.053, 2.906, 3.095], [6.014, 4.193, 1.018], [4.107, 0.022, 5.28], [4.038, 1.451, 7.233], [6.024, 2.846, 7.251], [6.032, 4.167, 5.192], [4.057, 5.621, 1.028], [4.013, 7.024, 3.127], [5.999, 8.588, 3.159], [6.046, 9.888, 0.939], [3.997, 5.514, 5.171], [4.073, 7.066, 7.205], [6.076, 8.494, 7.161], [6.038, 9.859, 5.25]]}}, "second_layer": {"material": "GaAs", "cell": "four atoms", "unstrained_a_by_Vegards_law_A": 5.651, "mean_strain_in_plane_percent": 0.0, "strain_along_growth_axis_percent": -0.0, "mean_tensile_stress_in_plane_GPa": -0.0, "mean_bond_lengths_A": {"Ga–As": 2.447}, "band_gap_eV": {"HSE06": 1.412, "HSE06 with spin–orbit coupling": 1.304}, "HSE06_valleys_above_conduction_edge_eV": {"Γ": [-0.0], "L": [0.35, 0.35, 0.35, 0.35], "Δ": [0.62, 0.62, 0.62], "X": [0.65, 0.65, 0.65]}, "r2SCAN_splitting_of_top_two_valence_bands_eV": 0.0, "structure_before_relaxing": {"cell_A": [[3.996, 0.0, 0.0], [0.0, 5.651, 0.0], [0.0, 0.0, 3.996]], "symbols": ["Ga", "As", "Ga", "As"], "positions_A": [[0.0, 0.0, 0.999], [0.0, 1.413, 2.997], [1.998, 2.826, 2.997], [1.998, 4.238, 0.999]]}, "structure_after_relaxing": {"cell_A": [[3.996, 0.0, 0.0], [0.0, 5.651, 0.0], [0.0, 0.0, 3.996]], "symbols": ["Ga", "As", "Ga", "As"], "positions_A": [[0.0, 0.0, 0.999], [0.0, 1.413, 2.997], [1.998, 2.826, 2.997], [1.998, 4.238, 0.999]]}}, "superlattice_before_relaxing": {"cell_A": [[7.992, 0.0, 0.0], [0.0, 11.302, 0.0], [0.0, 0.0, 32.523]], "symbols": ["Zn", "S", "Mg", "Se", "Mg", "S", "Mg", "S", "Mg", "Se", "Mg", "Se", "Mg", "S", "Mg", "Se", "Mg", "Se", "Mg", "S", "Mg", "S", "Mg", "S", "Mg", "Se", "Mg", "Se", "Mg", "Se", "Zn", "S", "Zn", "S", "Mg", "Se", "Mg", "S", "Mg", "S", "Mg", "Se", "Mg", "Se", "Mg", "S", "Mg", "Se", "Mg", "Se", "Mg", "S", "Mg", "S", "Mg", "S", "Mg", "Se", "Mg", "Se", "Mg", "Se", "Zn", "S", "Ga", "As", "Ga", "As", "Ga", "As", "Ga", "As", "Ga", "As", "Ga", "As", "Ga", "As", "Ga", "As", "Ga", "As", "Ga", "As", "Ga", "As", "Ga", "As", "Ga", "As", "Ga", "As", "Ga", "As", "Ga", "As", "Ga", "As", "Ga", "As", "Ga", "As", "Ga", "As", "Ga", "As", "Ga", "As", "Ga", "As", "Ga", "As", "Ga", "As", "Ga", "As", "Ga", "As", "Ga", "As", "Ga", "As", "Ga", "As", "Ga", "As", "Ga", "As"], "positions_A": [[7.954, 0.12, 1.004], [7.931, 1.349, 3.043], [1.889, 2.8, 3.156], [1.971, 4.184, 1.009], [7.932, 0.083, 5.173], [7.969, 1.38, 7.273], [1.993, 2.745, 7.181], [1.956, 4.164, 5.192], [7.922, 5.685, 0.961], [7.972, 7.017, 3.118], [1.993, 8.531, 3.1], [1.92, 9.963, 1.009], [7.987, 5.621, 5.233], [7.929, 7.061, 7.209], [1.936, 8.451, 7.236], [2.001, 9.935, 5.195], [3.999, 0.09, 0.972], [4.014, 1.41, 3.145], [6.053, 2.906, 3.095], [6.014, 4.193, 1.018], [4.107, 0.022, 5.28], [4.038, 1.451, 7.233], [6.024, 2.846, 7.251], [6.032, 4.167, 5.192], [4.057, 5.621, 1.028], [4.013, 7.024, 3.127], [5.999, 8.588, 3.159], [6.046, 9.888, 0.939], [3.997, 5.514, 5.171], [4.073, 7.066, 7.205], [6.076, 8.494, 7.161], [6.038, 9.859, 5.25], [7.954, 0.12, 9.274], [7.931, 1.349, 11.313], [1.889, 2.8, 11.426], [1.971, 4.184, 9.279], [7.932, 0.083, 13.443], [7.969, 1.38, 15.543], [1.993, 2.745, 15.451], [1.956, 4.164, 13.462], [7.922, 5.685, 9.231], [7.972, 7.017, 11.388], [1.993, 8.531, 11.37], [1.92, 9.963, 9.279], [7.987, 5.621, 13.503], [7.929, 7.061, 15.479], [1.936, 8.451, 15.506], [2.001, 9.935, 13.465], [3.999, 0.09, 9.242], [4.014, 1.41, 11.415], [6.053, 2.906, 11.365], [6.014, 4.193, 9.288], [4.107, 0.022, 13.55], [4.038, 1.451, 15.503], [6.024, 2.846, 15.521], [6.032, 4.167, 13.462], [4.057, 5.621, 9.298], [4.013, 7.024, 11.397], [5.999, 8.588, 11.429], [6.046, 9.888, 9.209], [3.997, 5.514, 13.441], [4.073, 7.066, 15.475], [6.076, 8.494, 15.431], [6.038, 9.859, 13.52], [0.0, 0.0, 17.539], [0.0, 1.413, 19.537], [1.998, 2.826, 19.537], [1.998, 4.238, 17.539], [0.0, 0.0, 21.535], [0.0, 1.413, 23.533], [1.998, 2.826, 23.533], [1.998, 4.238, 21.535], [0.0, 0.0, 25.531], [0.0, 1.413, 27.529], [1.998, 2.826, 27.529], [1.998, 4.238, 25.531], [0.0, 0.0, 29.527], [0.0, 1.413, 31.524], [1.998, 2.826, 31.524], [1.998, 4.238, 29.527], [0.0, 5.651, 17.539], [0.0, 7.064, 19.537], [1.998, 8.476, 19.537], [1.998, 9.889, 17.539], [0.0, 5.651, 21.535], [0.0, 7.064, 23.533], [1.998, 8.476, 23.533], [1.998, 9.889, 21.535], [0.0, 5.651, 25.531], [0.0, 7.064, 27.529], [1.998, 8.476, 27.529], [1.998, 9.889, 25.531], [0.0, 5.651, 29.527], [0.0, 7.064, 31.524], [1.998, 8.476, 31.524], [1.998, 9.889, 29.527], [3.996, 0.0, 17.539], [3.996, 1.413, 19.537], [5.994, 2.826, 19.537], [5.994, 4.238, 17.539], [3.996, 0.0, 21.535], [3.996, 1.413, 23.533], [5.994, 2.826, 23.533], [5.994, 4.238, 21.535], [3.996, 0.0, 25.531], [3.996, 1.413, 27.529], [5.994, 2.826, 27.529], [5.994, 4.238, 25.531], [3.996, 0.0, 29.527], [3.996, 1.413, 31.524], [5.994, 2.826, 31.524], [5.994, 4.238, 29.527], [3.996, 5.651, 17.539], [3.996, 7.064, 19.537], [5.994, 8.476, 19.537], [5.994, 9.889, 17.539], [3.996, 5.651, 21.535], [3.996, 7.064, 23.533], [5.994, 8.476, 23.533], [5.994, 9.889, 21.535], [3.996, 5.651, 25.531], [3.996, 7.064, 27.529], [5.994, 8.476, 27.529], [5.994, 9.889, 25.531], [3.996, 5.651, 29.527], [3.996, 7.064, 31.524], [5.994, 8.476, 31.524], [5.994, 9.889, 29.527]]}, "superlattice_after_relaxing": {"cell_A": [[7.992, 0.0, 0.0], [0.0, 11.302, 0.0], [0.0, 0.0, 32.523]], "symbols": ["Zn", "S", "Mg", "Se", "Mg", "S", "Mg", "S", "Mg", "Se", "Mg", "Se", "Mg", "S", "Mg", "Se", "Mg", "Se", "Mg", "S", "Mg", "S", "Mg", "S", "Mg", "Se", "Mg", "Se", "Mg", "Se", "Zn", "S", "Zn", "S", "Mg", "Se", "Mg", "S", "Mg", "S", "Mg", "Se", "Mg", "Se", "Mg", "S", "Mg", "Se", "Mg", "Se", "Mg", "S", "Mg", "S", "Mg", "S", "Mg", "Se", "Mg", "Se", "Mg", "Se", "Zn", "S", "Ga", "As", "Ga", "As", "Ga", "As", "Ga", "As", "Ga", "As", "Ga", "As", "Ga", "As", "Ga", "As", "Ga", "As", "Ga", "As", "Ga", "As", "Ga", "As", "Ga", "As", "Ga", "As", "Ga", "As", "Ga", "As", "Ga", "As", "Ga", "As", "Ga", "As", "Ga", "As", "Ga", "As", "Ga", "As", "Ga", "As", "Ga", "As", "Ga", "As", "Ga", "As", "Ga", "As", "Ga", "As", "Ga", "As", "Ga", "As", "Ga", "As", "Ga", "As"], "positions_A": [[7.979, 0.09, 1.037], [7.964, 1.239, 3.125], [1.925, 2.676, 3.193], [1.992, 4.089, 1.044], [7.919, -0.056, 5.223], [7.968, 1.25, 7.302], [1.981, 2.623, 7.21], [1.967, 4.042, 5.225], [7.925, 5.572, 0.998], [7.969, 6.849, 3.186], [1.986, 8.357, 3.081], [1.922, 9.846, 1.003], [7.977, 5.463, 5.303], [7.924, 6.926, 7.254], [1.922, 8.32, 7.24], [1.978, 9.776, 5.177], [3.999, -0.004, 1.044], [4.03, 1.285, 3.219], [6.073, 2.761, 3.09], [6.003, 4.076, 0.996], [4.077, -0.138, 5.322], [4.02, 1.309, 7.263], [6.012, 2.694, 7.261], [6.027, 4.017, 5.203], [4.066, 5.556, 1.008], [4.024, 6.877, 3.165], [6.012, 8.433, 3.22], [6.064, 9.828, 1.047], [4.01, 5.386, 5.218], [4.066, 6.942, 7.24], [6.074, 8.363, 7.205], [6.027, 9.725, 5.292], [7.968, -0.016, 9.296], [7.962, 1.229, 11.32], [1.922, 2.683, 11.425], [1.975, 4.071, 9.292], [7.918, -0.056, 13.428], [7.982, 1.289, 15.504], [1.991, 2.7, 15.48], [1.963, 4.048, 13.453], [7.913, 5.557, 9.27], [7.97, 6.859, 11.446], [1.985, 8.372, 11.359], [1.935, 9.824, 9.283], [7.971, 5.471, 13.58], [7.908, 6.964, 15.545], [1.921, 8.356, 15.522], [1.974, 9.783, 13.442], [4.014, -0.042, 9.271], [4.027, 1.271, 11.449], [6.071, 2.755, 11.342], [6.016, 4.054, 9.283], [4.073, -0.142, 13.573], [4.004, 1.304, 15.549], [5.999, 2.718, 15.488], [6.023, 4.022, 13.43], [4.07, 5.488, 9.319], [4.021, 6.886, 11.425], [6.01, 8.442, 11.457], [6.057, 9.756, 9.249], [4.007, 5.384, 13.476], [4.07, 6.977, 15.495], [6.063, 8.467, 15.528], [6.026, 9.733, 13.522], [-0.001, 0.049, 17.561], [-0.003, 1.556, 19.492], [1.994, 2.981, 19.49], [1.989, 4.34, 17.469], [0.0, 0.142, 21.5], [-0.001, 1.554, 23.506], [1.997, 2.967, 23.511], [1.999, 4.371, 21.508], [-0.001, 0.145, 25.512], [0.0, 1.555, 27.519], [1.998, 2.971, 27.512], [1.997, 4.381, 25.509], [-0.003, 0.141, 29.524], [-0.006, 1.481, 31.566], [1.995, 2.852, 31.412], [1.994, 4.39, 29.514], [-0.017, 5.716, 17.586], [0.004, 7.22, 19.505], [1.997, 8.645, 19.526], [1.996, 9.981, 17.499], [0.002, 5.789, 21.497], [0.0, 7.206, 23.494], [1.997, 8.619, 23.522], [1.999, 10.034, 21.531], [-0.001, 5.794, 25.492], [0.001, 7.206, 27.485], [1.999, 8.619, 27.51], [1.998, 10.035, 25.515], [-0.002, 5.809, 29.488], [-0.005, 7.154, 31.505], [1.987, 8.53, 31.413], [2.001, 10.043, 29.505], [4.0, 0.041, 17.568], [3.999, 1.558, 19.488], [5.997, 2.977, 19.524], [5.996, 4.318, 17.505], [3.995, 0.146, 21.494], [3.997, 1.557, 23.495], [5.995, 2.97, 23.525], [5.993, 4.378, 21.526], [3.997, 0.144, 25.491], [3.995, 1.556, 27.486], [5.993, 2.968, 27.527], [5.995, 4.38, 25.524], [3.999, 0.158, 29.488], [4.001, 1.508, 31.504], [5.997, 2.875, 31.448], [5.997, 4.39, 29.528], [4.004, 5.691, 17.619], [3.991, 7.219, 19.517], [5.994, 8.624, 19.502], [6.002, 9.952, 17.453], [3.994, 5.793, 21.51], [3.996, 7.206, 23.509], [5.994, 8.62, 23.504], [5.992, 10.033, 21.503], [3.996, 5.792, 25.506], [3.995, 7.2, 27.503], [5.992, 8.615, 27.505], [5.994, 10.032, 25.507], [3.996, 5.812, 29.52], [3.999, 7.172, 31.538], [6.003, 8.536, 31.417], [5.99, 10.041, 29.501]]}, "run_times": ["r²SCAN+rVV10 relaxation of a strained layer in VASP, 2 runs (4 to 32 atoms): 31 to 3,865 s each on 16 vCPUs (AMD EPYC).", "r²SCAN and HSE06 levels of a strained layer in VASP, 2 runs (4 to 32 atoms): 118 to 1,166 s each on 16 vCPUs (AMD EPYC, Intel Xeon).", "r²SCAN levels of a strained layer, without and with spin–orbit coupling, in VASP, 2 runs (4 to 32 atoms): 30 to 602 s each on 16 vCPUs (AMD EPYC).", "r²SCAN relaxation of the superlattice in VASP (128 atoms): 3,602 s on 60 vCPUs (AMD EPYC)."]}